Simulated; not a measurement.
{"formula": "La3AuS6", "space_group": "P-1", "property": "band gap", "method": {"name": "HSE06, without phonons or spin–orbit coupling, but for the values that name the coupling", "program": "dft", "known_error": "In our tests on 150 semiconductors to which it gave 1 to 4 eV, HSE06 missed the measured gap by 0.3 eV on average, and was up to about 1 eV too narrow in ionic ones."}, "notes": ["The change that spin–orbit coupling makes to the gap is from HSE06 made self-consistent with it.", "Coordinates of k are in the reciprocal axes of the conventional cell."], "values": {"band_gap_eV": 1.7, "gap_type": "indirect", "valence_top_at": "Γ", "conduction_bottom_at": "zone-boundary point k = (0, 0.5, 0)", "least_direct_gap_eV": 1.83, "least_direct_gap_at": "zone-boundary point k = (0, 0.5, 0)", "band_gap_with_spin_orbit_eV": 1.73, "least_direct_gap_with_spin_orbit_eV": 1.86}, "structure": {"cell": {"a": 4.56, "b": 6.852, "c": 8.457, "alpha": 92.13, "beta": 103.13, "gamma": 95.32}, "sites": [["La", "1a", 0, 0, 0], ["La", "2i", 0.3675, 0.4611, 0.7233], ["Au", "1b", 0, 0, 0.5], ["S", "2i", 0.1406, 0.2913, 0.3771], ["S", "2i", 0.1724, 0.8114, 0.307], ["S", "2i", 0.4633, 0.7421, 0.9856]], "relaxed_in": "r²SCAN+rVV10", "starting_structure": "a calculated one from the Open Quantum Materials Database"}, "ground_state": {"method": "r²SCAN+rVV10", "program": "dft", "energy_above_hull_meV_per_atom": 112, "band_gap_eV": 1.16, "band_gap_with_spin_orbit_eV": 1.19, "magnetic_order": "none"}, "run_times": {"this_property": ["HSE06 single point with band energies, 2 runs (10 atoms): 9 s (16 k-points, bands at 1 k-point) and 33 s (72 k-points, bands at 5 k-points) on 16 vCPUs (AMD EPYC).", "HSE06+SOC single point with band energies (10 atoms, 16 k-points, bands at 1 k-point): 42 s on 16 vCPUs (AMD EPYC).", "Together these used 22 vCPU-minutes."]}}